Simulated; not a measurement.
{"formula": "Zn2P2S6", "space_group": "R-3", "property": "dielectric response", "method": {"name": "r²SCAN perturbation theory for the field, and r²SCAN+rVV10 finite displacements for the vibrations, at 0 K", "program": "dft", "known_error": "In our tests against measurements, in r²SCAN, electronic permittivities of main-group and closed-shell compounds were typically 4% too high (65 crystals), and static ones under 20 were 4% off (85, mostly measured at room temperature)."}, "notes": ["The indices and the reflectance, at normal incidence, hold well below the gap and above the vibrations, and the polarisability is by Clausius and Mossotti's relation. A single permittivity is a mean over directions, and the single index and the reflectance follow from the mean electronic permittivity. The principal indices are listed lowest first, and the birefringence is their spread.", "Tensors have x along a and y in the plane of a and b, and a Born tensor is that of the atom at its site's listed position, with a row for each direction of the field.", "The listed frequencies are harmonic, at Γ and transverse, with each degenerate set given once. Stability away from Γ wasn't calculated.", "The remaining notes are on the crystal's structure and ground state.", "The gap in r²SCAN+rVV10 is typically 20 to 30% too narrow, by our tests."], "values": {"static_permittivity": 13.6, "electronic_permittivity": 6.08, "ionic_permittivity": 7.54, "refractive_index": 2.47, "principal_refractive_indices": [2.078, 2.638, 2.638], "birefringence": 0.561, "reflectance_below_the_gap": 0.179, "electronic_polarisability_Å3_per_formula_unit": 29.6, "static_permittivity_tensor": [[17.9, 0, 0], [0, 17.9, 0], [0, 0, 4.99]], "electronic_permittivity_tensor": [[6.96, 0, 0], [0, 6.96, 0], [0, 0, 4.32]], "born_charges_e": [{"site": "Zn", "mean": 2.45, "tensor": [[2.98, 0.01, 0], [-0.01, 2.98, 0], [0, 0, 1.39]]}, {"site": "P", "mean": 2.25, "tensor": [[3.06, 0, 0], [0, 3.06, 0], [0, 0, 0.64]]}, {"site": "S", "mean": -1.57, "tensor": [[-1.76, 0.48, -0.09], [0.48, -2.26, 0.15], [0, 0, -0.68]]}], "infrared_active_frequencies_cm-1": [112, 135, 177, 208, 256, 304, 450, 563], "permittivity_that_each_adds": [6.1, 0.11, 0.36, 0.0, 0.31, 0.09, 0.02, 0.55], "other_optical_frequencies_cm-1": [58, 88, 131, 194, 226, 257, 279, 385, 563, 564], "highest_polar_longitudinal_frequency_cm-1": 598}, "measured": ["Measured on ZnPS3 (monoclinic layered, C2/m): highest zone-centre phonon 580.4 cm⁻¹ (10 K, Raman spectroscopy).", "Measured on ZnPS3 (C2/m): highest zone-centre phonon 577.5 cm⁻¹ (293 K, Raman)."], "structure": {"cell": {"a": 5.946, "c": 19.301}, "sites": [["Zn", "6c", 0, 0, 0.167], ["P", "6c", 0, 0, 0.4431], ["S", "18f", 0.0009, 0.3315, 0.5827]], "relaxed_in": "r²SCAN+rVV10", "starting_structure": "a calculated one from the Open Quantum Materials Database"}, "ground_state": {"method": "r²SCAN+rVV10", "program": "dft", "energy_above_hull_meV_per_atom": 0, "magnetic_order": "none"}, "notes_on_the_results": {"notes": ["Of the 7.54 that the ions add to the mean permittivity, 6.10 comes from the vibration at 112 cm⁻¹ (kinetic energy 65% Zn and 27% S). The polar vibrations' mean frequency, weighted by what each adds and taken over inverse squares, is 121 cm⁻¹.", "The lowest optical vibration's kinetic energy is 87% Zn and 13% S, and the highest one's 79% P and 21% S.", "The structure's symmetry forbids piezoelectricity."]}, "run_times": {"this_property": ["r²SCAN+rVV10 finite-difference Γ-point phonons with their ground state (10 atoms, 81 k-points): 48 s on 16 vCPUs (Intel Xeon).", "r²SCAN DFPT permittivity and Born charges with their ground state (10 atoms, 81 k-points, further k-points of its own for the field's response): 11 s on 16 vCPUs (AMD EPYC).", "Together these used 16 vCPU-minutes."]}}